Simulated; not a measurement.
{"formula": "Rb2NaAlCl6", "space_group": "Fm-3m", "property": "orbital make-up of the electronic states", "method": {"name": "r²SCAN+rVV10, with Löwdin's projections of the states", "program": "our DFT code", "known_error": "In our tests on 61 crystals, our DFT code and VASP agreed within 0.05 eV on a centre and 1 point on a share nine times in ten, but another choice of orbitals often changes a share by 10 to 60% of itself, and typically moves a centre by 0.1 eV, or by 0.3 for an early metal's d and 0.7 for a metal's p."}, "notes": ["Our DFT code projects the states on free atoms' orbitals, made orthogonal by Löwdin's method, and our own script averages over energy, so counts and shares are approximate.", "A shell's centre is the mean energy of the middle 80% of its filled states, over all its element's atoms, and its marks are the means around their 10% and 90% points. Its count includes its share of the bonds, so a formally empty shell has one too.", "Energies are from the valence-band top, and states are counted down to −17 eV. A shell may have gaps between its marks, so its centre is a mean and needn't be a level. Weight in a distant band can pull a mark far out, and the centre too.", "The shares of the highest filled and the lowest empty state are means over any states that are degenerate with them. Those within 0.3 eV can differ, since a flatter band nearby can outweigh that state.", "These states are calculated without spin–orbit coupling, which would split Rb 4p.", "The remaining notes are on the crystal's structure and ground state.", "The gap of a halide in r²SCAN+rVV10 is typically 25 to 35% too narrow, by our tests."], "caution": "Some of these results are doubtful; see the notes after them.", "structure": {"cell": {"a": 10.018}, "sites": [["Rb", "8c", 0.25, 0.25, 0.25], ["Na", "4a", 0, 0, 0], ["Al", "4b", 0.5, 0.5, 0.5], ["Cl", "24e", 0.2679, 0, 0]], "relaxed_in": "r²SCAN+rVV10", "starting_structure": "a calculated one from the Materials Project"}, "values": {"filled_shells": {"Rb 4p": {"electrons_per_atom": 6.0, "centre_eV": -8.62, "lower_mark_eV": -8.7, "upper_mark_eV": -8.6}, "Al 3p": {"electrons_per_atom": 1.6, "centre_eV": null, "lower_mark_eV": null, "upper_mark_eV": -2.9}, "Cl 3p": {"electrons_per_atom": 5.6, "centre_eV": -1.46, "lower_mark_eV": -3.4, "upper_mark_eV": -0.3}}, "shares_within_0.3_eV_of_the_valence_band_top_percent": {"Cl 3p": 99}, "shares_within_0.3_eV_of_the_conduction_band_bottom_percent": {"Cl 3p": 14, "the rest": 86}, "shares_of_the_highest_filled_state_percent": {"Cl 3p": 100}, "shares_of_the_lowest_empty_state_percent": {"Cl 3p": 11, "the rest": 89}}, "ground_state": {"method": "r²SCAN+rVV10", "program": "our DFT code", "energy_above_hull_meV_per_atom": 0, "magnetic_order": "none"}, "notes_on_the_results": {"notes": ["Part of Al 3p lies far down, among the s bands, which pull its lower mark down to −13.9 eV, and can pull its centre too, which comes out at −8.16 eV, so neither is given as a value.", "The highest energy at which Rb 4p holds most of the states is −8.57 eV, and the next band begins 3.30 eV above that.", "The rest of the states lies in shells that aren't named, such as most elements' outer s, or in no orbital, as between the atoms. At the conduction-band bottom it is so large that the named shells are a poor description. Most metals' empty p shells aren't projected on, so their neighbours' counts and shares take in part of that weight."]}, "run_times": {"this_property": ["Our DFT code, r²SCAN+rVV10 single point with density of states (10 atoms, 5×5×5 k-mesh, 10×10×10 k-mesh for the density of states): 10 s on 16 vCPUs (Intel Xeon)."]}}